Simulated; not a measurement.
{"formula": "MnAsO4·H2O", "space_group": "C2/c", "property": "band gap", "method": {"name": "HSE06, without phonons or spin–orbit coupling", "program": "dft", "known_error": "In our tests on 44 magnetic insulators of 3d metals, HSE06 missed the measured gap, mostly an edge of absorption, by 0.7 eV on average, and was usually too wide."}, "notes": ["Whether the gap is direct is judged in the zone of the magnetic cell, which is twice as large as the crystal's primitive cell and folds its bands.", "Excitations within a partly filled d shell can absorb light far below this gap.", "The remaining notes are on the crystal's structure and ground state.", "r²SCAN+U can choose the wrong magnetic order, or give one to a crystal that really has none."], "values": {"band_gap_eV": 3.81, "gap_type": "indirect", "least_direct_gap_eV": 3.87, "sizes_of_the_largest_moments_within_atomic_spheres_μB": {"Mn": 3.33}}, "structure": {"cell": {"a": 6.995, "b": 7.906, "c": 7.485, "beta": 111.78}, "sites": [["Mn", "4c", 0.25, 0.25, 0], ["H", "8f", 0.0827, 0.0324, 0.7004], ["As", "4e", 0, 0.4303, 0.25], ["O", "4e", 0, 0.8932, 0.25], ["O", "8f", 0.0278, 0.3089, 0.077], ["O", "8f", 0.2154, 0.4505, 0.8462]], "relaxed_in": "r²SCAN+U (U = 1.7 eV on Mn)", "starting_structure": "a calculated one from the Materials Project"}, "ground_state": {"method": "r²SCAN+U", "program": "dft", "energy_above_hull_meV_per_atom": 0, "band_gap_eV": 2.24, "magnetic_order": "antiferromagnetic"}, "run_times": {"this_property": ["HSE06 single point with band energies (36 atoms, 3×3×3 k-mesh, bands at 8 k-points, spin-polarised): 2.0 min on 16 vCPUs (AMD EPYC)."]}}